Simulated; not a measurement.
{"material": "amorphous SiO₂/largely crystalline HfO₂ with an oxide layer of 50% Lu and 50% Mg", "family": "dipole layers between amorphous silica and largely crystalline hafnia", "design": {"dopant": "Mg", "codopant": "Lu", "share": 50}, "added_cations_1e14_per_cm2": {"Lu": 3.63, "Mg": 3.63}, "method": "Learned potentials made this structure. NEP89 quenched the two films, and PET-MAD relaxed them, and then, with every mass set to 25 u, melted the middle of the stack at 5000 K, held it at 3200 K for 4.5 ps, cooled it to 1400 K in 9 ps and then to 100 K, and relaxed it. r²SCAN at 500 eV (PAW, Γ point, dipole correction) then relaxed it for up to 12 steps, towards 0.12 eV/Å. Atoms tagged 0 stayed where the potentials put them, and those tagged 2 moved as one body. The undoped stacks' and crystalline oxides' values were calculated beforehand in the DFT code, with the same PAW files. A threshold shift is the vacuum step of a blank, which is the same stack with a layer of HfO₂, less this stack's.", "check_against_measurements": "This method missed its check: for six elements, differences between mean shifts were 0.32 V off, where 0.25 was allowed and predicting no change gives 0.44. That supports a large change's direction, and not its size. The other quantities are unchecked. No measured shift was compared for Lu.", "limits": "There is no silicon channel, gate metal or fixed charge, and the layer was put at the interface by hand. The potentials have no explicit long-range electrostatics. PET-MAD's energies favour large dipoles more than r²SCAN's do, so it probably exaggerates differences between layers. The slab's free faces can set its gap. The melt's height is fixed by an assumed volume for each oxide, which the added thickness mostly repeats.", "note": "This is one small glass. Its step scatters from glass to glass by 0.6 to 1.2 V, depending on the layer, so only the mean of many is a prediction. A state's shares are as the DFT code divides it among the atoms, and another division would give other shares.", "zero_of_the_shifts": "The blank only adds HfO₂ to HfO₂, which should shift nothing, yet its vacuum step lies 0.26 ± 0.05 V from that of the stack with no layer, for an unknown cause. So the zero of these shifts is unsure by about that much, and those from the blank were mostly more negative than the measured ones.", "threshold_shift_of_all_cells_V": {"mean": -0.289, "standard_error": 0.077, "cells": 128, "mean_from_the_stack_with_no_layer": -0.025}, "r2SCAN": {"vacuum_step_hafnia_less_silica_eV": -3.168, "slab_gap_eV": 3.295, "highest_filled_state_shares": {"Si": 0.03, "O": 0.94, "Hf": 0.0, "Mg": 0.01, "Lu": 0.02}, "lowest_empty_state_shares": {"Si": 0.0, "O": 0.4, "Hf": 0.6, "Mg": 0.0, "Lu": 0.0}, "threshold_shift_V": 0.863, "largest_force_left_eV_per_angstrom": 0.071, "dopants": {"Lu": {"effective_coordination_number": 5.05, "oxygen_bond_angstrom": 2.222, "share_of_its_oxygens_on_Si": 0.73, "share_of_its_oxygens_on_Hf": 0.5}, "Mg": {"effective_coordination_number": 3.53, "oxygen_bond_angstrom": 1.968, "share_of_its_oxygens_on_Si": 0.92, "share_of_its_oxygens_on_Hf": 0.23}}, "Si_O_Si_bridges": 36, "oxygens_on_one_Si": 24, "O_O_bonds": 0}, "structure_from_the_learned_potentials": {"cell_angstrom": [10.5, 10.5, 29.0], "elements": "Si O Si Si Si O O Si O O Si O O O O O Si O Si O O O O Si O Si Si O O O O Si O O O Si Si Si O O O Si Si Si Si O Si O O O O O O Si O O Si O O O O O O O O O Si O O Si O O Hf Hf O O O O Hf O Hf O O O O O O O Hf O O O O Hf Hf O O O Hf Hf O O Hf Hf O O O Hf O O O O O O O Hf Hf O Hf O O O O O O O O Hf O Hf O Hf Hf O O Hf O Hf O Hf O Hf Hf O O O O Mg Lu O O Mg O Mg Mg O O Lu Lu O O Lu", "tags": "000101000001100001110101011000110100001110110110101011000011010011101011212221211122111211212222122122212211221122212211112211121211211221221111111111111111111111", "positions_angstrom": [[4.517, 4.554, 6.405], [3.075, 4.313, 7.099], [4.161, 9.939, 6.422], [6.362, 10.331, 15.054], [8.043, 7.101, 6.488], [4.095, 0.342, 10.483], [4.951, 3.144, 5.749], [3.866, 0.668, 8.903], [1.1, 3.578, 8.765], [8.564, 9.489, 8.854], [5.426, 1.963, 6.766], [8.287, 9.35, 11.427], [9.9, 3.59, 10.734], [9.339, 2.092, 8.494], [1.422, 2.11, 6.658], [8.844, 5.83, 5.892], [1.598, 0.598, 7.239], [4.829, 0.269, 15.13], [3.251, 9.897, 11.558], [5.326, 7.403, 14.445], [9.036, 8.365, 6.55], [9.821, 5.378, 13.815], [6.899, 2.22, 7.331], [8.312, 9.522, 13.007], [2.257, 0.732, 8.717], [6.866, 6.029, 11.246], [9.408, 9.606, 10.261], [7.51, 6.721, 7.986], [4.508, 1.939, 8.12], [8.569, 0.456, 6.597], [2.508, 8.706, 10.725], [1.192, 7.815, 11.045], [5.689, 4.797, 7.512], [3.346, 5.668, 18.986], [2.621, 10.382, 6.203], [6.006, 6.187, 8.284], [9.541, 4.578, 6.607], [8.461, 1.982, 7.112], [6.143, 7.216, 12.092], [5.918, 5.854, 9.889], [10.492, 8.397, 10.11], [9.264, 9.726, 7.387], [0.172, 5.476, 15.135], [1.885, 7.914, 16.063], [1.624, 3.633, 7.212], [9.838, 4.885, 16.417], [1.757, 3.173, 14.247], [5.227, 0.574, 5.951], [6.87, 9.112, 16.014], [0.638, 4.596, 6.348], [1.655, 3.548, 12.649], [5.017, 7.252, 7.564], [0.584, 7.061, 15.47], [4.741, 7.49, 12.884], [9.304, 4.631, 8.241], [4.519, 5.859, 5.414], [5.155, 7.275, 5.937], [0.322, 10.137, 7.431], [7.046, 6.287, 16.249], [4.23, 9.036, 12.606], [6.736, 7.377, 5.553], [9.175, 2.477, 17.479], [4.384, 8.617, 5.516], [4.37, 9.854, 8.062], [7.106, 4.729, 12.291], [1.324, 6.185, 10.772], [7.168, 3.448, 13.363], [8.979, 3.137, 6.09], [0.653, 7.789, 12.551], [10.008, 3.449, 9.126], [2.297, 0.285, 12.508], [8.574, 2.578, 13.266], [3.683, 2.958, 22.065], [1.999, 1.638, 19.473], [8.926, 1.548, 21.58], [3.685, 1.586, 23.54], [1.936, 4.076, 21.763], [3.708, 7.99, 19.976], [0.184, 2.962, 22.061], [7.149, 2.333, 19.844], [5.252, 1.314, 19.389], [1.906, 9.215, 15.13], [5.431, 1.548, 21.579], [3.681, 6.846, 23.511], [5.147, 2.333, 17.636], [0.165, 8.112, 19.909], [3.423, 0.424, 19.188], [1.938, 9.333, 21.751], [5.197, 6.596, 19.473], [4.435, 4.471, 16.138], [7.183, 4.407, 23.584], [8.966, 7.848, 17.838], [3.68, 4.404, 23.586], [0.186, 8.216, 22.032], [5.431, 5.554, 23.149], [8.932, 4.073, 21.769], [3.122, 6.966, 16.202], [3.689, 9.642, 23.57], [8.936, 0.292, 23.157], [10.256, 9.466, 17.919], [5.431, 4.074, 21.774], [0.185, 4.407, 23.578], [7.186, 8.213, 22.036], [5.009, 6.4, 16.149], [0.182, 6.846, 23.503], [5.429, 6.801, 21.557], [5.995, 10.112, 18.933], [9.134, 6.653, 19.446], [5.44, 9.331, 21.754], [1.936, 6.806, 21.553], [0.422, 0.471, 19.041], [7.167, 7.52, 19.761], [7.18, 1.588, 23.541], [0.188, 9.644, 23.57], [0.185, 1.587, 23.531], [8.915, 1.575, 19.354], [3.687, 8.214, 22.033], [7.18, 6.847, 23.512], [3.946, 3.916, 18.041], [3.016, 2.279, 14.706], [8.691, 4.849, 18.82], [7.217, 1.148, 15.523], [8.927, 6.803, 21.554], [7.19, 9.643, 23.575], [1.498, 8.288, 17.647], [3.752, 2.899, 19.929], [9.951, 10.34, 16.187], [1.935, 5.554, 23.142], [1.548, 4.567, 15.099], [7.181, 2.96, 22.067], [0.053, 2.86, 19.898], [9.211, 1.409, 15.183], [8.933, 5.554, 23.144], [1.947, 3.125, 17.966], [5.753, 4.968, 18.418], [5.438, 0.292, 23.158], [1.939, 1.55, 21.578], [1.982, 7.154, 19.38], [8.936, 9.331, 21.752], [1.939, 0.292, 23.156], [8.501, 10.251, 18.658], [0.059, 4.004, 18.117], [7.037, 8.803, 18.01], [8.336, 6.443, 10.839], [5.799, 2.626, 13.228], [0.433, 2.219, 14.501], [0.558, 5.721, 19.039], [7.324, 7.493, 14.776], [9.927, 5.619, 11.753], [8.772, 8.216, 13.834], [10.105, 0.496, 10.671], [2.564, 5.124, 11.842], [6.836, 9.926, 13.552], [3.026, 0.19, 14.332], [0.18, 8.751, 14.115], [3.689, 6.338, 12.66], [5.314, 7.636, 17.79], [7.547, 4.423, 17.001], [10.42, 1.896, 12.134], [7.112, 3.818, 15.002], [9.474, 0.116, 13.532], [5.141, 2.506, 15.191]]}, "structure_after_r2SCAN": {"cell_angstrom": [10.5, 10.5, 29.0], "elements": "Si O Si Si Si O O Si O O Si O O O O O Si O Si O O O O Si O Si Si O O O O Si O O O Si Si Si O O O Si Si Si Si O Si O O O O O O Si O O Si O O O O O O O O O Si O O Si O O Hf Hf O O O O Hf O Hf O O O O O O O Hf O O O O Hf Hf O O O Hf Hf O O Hf Hf O O O Hf O O O O O O O Hf Hf O Hf O O O O O O O O Hf O Hf O Hf Hf O O Hf O Hf O Hf O Hf Hf O O O O Mg Lu O O Mg O Mg Mg O O Lu Lu O O Lu", "tags": "000101000001100001110101011000110100001110110110101011000011010011101011212221211122111211212222122122212211221122212211112211121211211221221111111111111111111111", "positions_angstrom": [[4.517, 4.554, 6.405], [3.075, 4.313, 7.099], [4.161, 9.939, 6.422], [6.144, 10.55, 14.863], [8.043, 7.101, 6.488], [4.085, 0.448, 10.496], [4.951, 3.144, 5.749], [3.866, 0.668, 8.903], [1.1, 3.578, 8.765], [8.564, 9.489, 8.854], [5.426, 1.963, 6.766], [8.304, 9.476, 11.412], [9.869, 3.633, 10.717], [9.339, 2.092, 8.494], [1.422, 2.11, 6.658], [8.844, 5.83, 5.892], [1.598, 0.598, 7.239], [4.606, 0.514, 14.951], [3.165, 10.034, 11.514], [5.457, 7.537, 14.178], [9.036, 8.365, 6.55], [9.666, 5.699, 13.736], [6.899, 2.22, 7.331], [8.189, 9.845, 12.955], [2.257, 0.732, 8.717], [6.853, 6.275, 11.182], [9.416, 9.656, 10.231], [7.51, 6.721, 7.986], [4.508, 1.939, 8.12], [8.569, 0.456, 6.597], [2.481, 8.842, 10.645], [1.214, 7.88, 10.933], [5.689, 4.797, 7.512], [2.991, 6.24, 18.623], [2.621, 10.382, 6.203], [6.006, 6.187, 8.284], [9.541, 4.578, 6.607], [8.461, 1.982, 7.112], [6.101, 7.596, 11.754], [5.918, 5.863, 9.882], [10.478, 8.436, 10.05], [9.264, 9.726, 7.387], [0.157, 5.839, 14.959], [1.693, 8.379, 15.909], [1.624, 3.633, 7.212], [9.959, 5.303, 16.311], [1.606, 3.491, 14.109], [5.227, 0.574, 5.951], [6.61, 9.313, 15.826], [0.638, 4.596, 6.348], [1.617, 3.752, 12.495], [5.017, 7.252, 7.564], [0.512, 7.43, 15.264], [4.763, 7.686, 12.671], [9.304, 4.631, 8.241], [4.519, 5.859, 5.414], [5.155, 7.275, 5.937], [0.322, 10.137, 7.431], [6.818, 6.389, 16.229], [4.107, 9.194, 12.586], [6.736, 7.377, 5.553], [8.777, 3.014, 17.489], [4.384, 8.617, 5.516], [4.37, 9.854, 8.062], [6.973, 5.18, 12.453], [1.384, 6.272, 10.627], [7.054, 3.818, 13.361], [8.979, 3.137, 6.09], [0.67, 7.83, 12.446], [10.008, 3.449, 9.126], [2.148, 0.454, 12.393], [8.349, 2.859, 13.042], [3.356, 3.437, 21.926], [1.677, 2.126, 19.319], [8.6, 2.026, 21.441], [3.358, 2.065, 23.401], [1.609, 4.555, 21.624], [3.364, 8.457, 19.843], [-0.142, 3.441, 21.922], [6.862, 2.827, 19.712], [4.964, 1.812, 19.249], [1.56, 9.714, 15.037], [5.105, 2.027, 21.44], [3.354, 7.325, 23.372], [5.011, 2.885, 17.526], [-0.16, 8.618, 19.775], [3.138, 0.955, 19.009], [1.612, 9.812, 21.612], [4.87, 7.106, 19.324], [4.339, 4.885, 16.071], [6.857, 4.886, 23.445], [8.682, 8.322, 17.639], [3.353, 4.883, 23.447], [-0.14, 8.695, 21.893], [5.105, 6.033, 23.01], [8.605, 4.552, 21.63], [3.063, 7.622, 15.915], [3.363, 10.121, 23.431], [8.61, 0.771, 23.018], [9.967, 9.986, 17.666], [5.105, 4.553, 21.634], [-0.141, 4.886, 23.439], [6.86, 8.692, 21.897], [4.866, 6.82, 15.911], [-0.144, 7.325, 23.364], [5.102, 7.28, 21.418], [5.7, 10.66, 18.653], [8.812, 7.181, 19.283], [5.114, 9.81, 21.615], [1.609, 7.285, 21.414], [0.144, 0.939, 18.859], [6.847, 8.073, 19.639], [6.854, 2.067, 23.402], [-0.139, 10.123, 23.431], [-0.141, 2.066, 23.392], [8.632, 1.985, 19.255], [3.361, 8.693, 21.894], [6.854, 7.326, 23.373], [3.602, 4.428, 17.93], [2.814, 2.564, 14.67], [8.344, 5.39, 18.639], [6.927, 1.367, 15.418], [8.601, 7.282, 21.415], [6.864, 10.122, 23.436], [1.207, 8.694, 17.474], [3.437, 3.403, 19.791], [9.594, 11.017, 16.118], [1.608, 6.033, 23.003], [1.544, 4.97, 14.823], [6.854, 3.439, 21.928], [-0.248, 3.284, 19.816], [8.826, 2.056, 14.974], [8.606, 6.033, 23.005], [1.631, 3.624, 17.868], [5.372, 5.328, 18.622], [5.112, 0.771, 23.019], [1.613, 2.029, 21.439], [1.622, 7.637, 19.237], [8.609, 9.81, 21.613], [1.612, 0.771, 23.016], [8.238, 10.666, 18.567], [-0.299, 4.505, 18.055], [6.766, 9.29, 17.839], [8.361, 6.527, 10.786], [5.595, 3.155, 13.284], [0.22, 2.65, 14.383], [0.205, 6.181, 19.074], [7.444, 7.52, 14.774], [9.985, 5.703, 11.653], [8.683, 8.604, 13.869], [10.161, 0.53, 10.608], [2.669, 5.226, 11.645], [6.673, 10.249, 13.362], [2.784, 0.535, 14.242], [0.109, 8.996, 13.824], [3.77, 6.476, 12.468], [5.142, 8.009, 17.615], [6.967, 4.526, 17.21], [10.43, 1.954, 12.046], [7.329, 3.871, 15.056], [9.28, 0.518, 13.416], [4.925, 2.731, 15.173]]}, "run_times": ["melt and quench of 2 cells with the learned potential PET-MAD, 64 runs (162 atoms): 2,270 to 4,951 s each on 4 vCPUs (AMD EPYC, Intel Xeon).", "r²SCAN relaxation, 128 runs (162 atoms): 87 to 965 s each on 16 vCPUs (AMD EPYC, Intel Xeon).", "HSE06 single point, 4 runs (162 atoms): 624 to 1,263 s each on 16 vCPUs (AMD EPYC, Intel Xeon)."]}